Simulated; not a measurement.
{"formula": "SrIr2Zn5", "space_group": "Immm", "property": "electric field gradients and quadrupole couplings", "method": {"name": "r²SCAN", "program": "dft", "known_error": "These runs use's own PAW data, which differ from the ground state's."}, "notes": ["The gradients are for atoms at rest. Vzz is the tensor's principal value of largest size. A coupling is the size of eQVzz/h, for the isotope's tabulated quadrupole moment Q (Stone, IAEA, INDC(NDS)-0833, 2021). A site's number counts its element's sites in the structure's order.", "Spin–orbit coupling is left out, which can move the gradients at and beside Ir. In our tests it moved some heavy elements' by next to nothing, and Bi's in Bi₂Se₃ by over half."], "caution": "Some of these results are doubtful; see the notes after them.", "structure": {"cell": {"a": 4.136, "b": 7.392, "c": 10.013}, "sites": [["Sr", "2a", 0, 0, 0], ["Ir", "4j", 0.5, 0, 0.2584], ["Zn", "2d", 0.5, 0, 0.5], ["Zn", "8l", 0, 0.1813, 0.3249]], "relaxed_in": "r²SCAN", "starting_structure": "a calculated one from the Alexandria database"}, "values": {"sites": {"Sr": {"Vzz_1e21_V_per_m2": 8.3, "asymmetry": 0.1, "isotope": "87Sr", "quadrupole_coupling_size_MHz": 61.2, "highest_NQR_line_MHz": 10.2}, "Ir": {"Vzz_1e21_V_per_m2": 6.15, "asymmetry": 0.51, "Vzz_axis": "along a", "isotope": "191Ir", "quadrupole_coupling_size_MHz": 121, "highest_NQR_line_MHz": 63.3}, "Zn1": {"Vzz_1e21_V_per_m2": -14.2, "asymmetry": 0.01, "isotope": "67Zn", "quadrupole_coupling_size_MHz": 41.8, "highest_NQR_line_MHz": 12.5}, "Zn2": {"Vzz_1e21_V_per_m2": 8.1, "asymmetry": 0.32, "isotope": "67Zn", "quadrupole_coupling_size_MHz": 23.9, "highest_NQR_line_MHz": 7.03}}}, "ground_state": {"method": "r²SCAN", "program": "dft", "energy_above_hull_meV_per_atom": 76, "magnetic_order": "none"}, "notes_on_the_results": {"notes": ["By Löwdin's projections in the DFT code, Ir's d orbitals hold 8.65 electrons, and dxy + dx²−y² − (dxz + dyz)/2 − dz² is 0.00, with z along the axis of Vzz. These counts move charge from anions to cations, so they compare only between sites with like neighbours, and to about 0.03 electron. A positive imbalance makes Vzz more positive, but uneven p orbitals, which aren't counted, often outweigh it.", "The gradient at Ir is less sure than the known error says.", "At Sr, Zn1 and Zn2, a coarser mesh of k-points may change the gradient by up to a quarter, or by 0.04 × 10²¹ V/m² where it is small."]}, "run_times": {"this_property": ["r²SCAN single point with electric field gradients (8 atoms, 2,560 k-points): 60 s on 4 vCPUs (Intel Xeon).", "r²SCAN single point with electric field gradients on a coarser k-mesh as a check (8 atoms, 1,215 k-points): 27 s on 4 vCPUs (Intel Xeon).", "r²SCAN single point (8 atoms, 576 k-points): 24 s on 4 vCPUs (AMD EPYC).", "Together these used 7.4 vCPU-minutes."]}}